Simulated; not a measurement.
{"property": "formation energy and charge levels of a defect in a 2D semiconductor or insulator", "host": "monolayer GeS (puckered)", "formula": "GeS", "defect": "an adatom of Cu", "symbol": "Cu_ad", "series": ["Adatoms on monolayer GeS, with what is put in changing", "Monolayers with Cu as an adatom, with the host changing"], "method": "Plane-wave PAW DFT in our DFT code, on a free-standing monolayer that repeats only in its plane, with no symmetry and no vibrations. r²SCAN+rVV10 made 99 rough relaxations in a cell of 48 sites at one k-point, from different sites, remade bonds, random moves and net spins, and from the lowest neutral shapes among 120 relaxations in a learned potential. The search had no starts from the learned potential PET-MAD. In 3,051 other cases its starts gave a neutral form over 0.1 eV (4% of a typical gap) below the other first starts' in 1.0%, and such a form of another defect in 2.4%. That test covered only neutral states. r²SCAN+rVV10 relaxed the lowest few at each charge in the main cell of 100 sites at Γ, and HSE06, which has no dispersion here, relaxed the lowest few of those, and each charge's shape at the next. r²SCAN+rVV10 also tried HSE06's lowest. rev-vdW-DF2 relaxed only r²SCAN+rVV10's lowest, or failing that HSE06's. Each of these three functionals has its own lattice, which is held. Forces were brought under 0.025 eV/Å. The charges from −2 to +2 were tried. The screened hybrid is a single point on HSE06's structure. It is r²SCAN with a share of exact exchange that follows the sheet's calculated screening, from 12% at short range to 100% at long range. Spin–orbit coupling is only in the values that name it, which are single points with any moment along the normal. Each listed charge's lowest state in the main cell was tested by our DFT code's search for lower electronic states. A charged cell is corrected to a lone defect by our own form of the dielectric-slab correction (after Komsa and others, Phys. Rev. X 4, 031044), with r²SCAN+rVV10's static polarisabilities and the far atoms' potentials.", "lab_check_and_known_error": "This kind missed its lab check for levels, sites and ionisation energies, and passed it for the type of doping. The levels were measured by tunnelling in Mo and W dichalcogenides on substrates, while these sheets are free, and are themselves uncertain by 0.1 to 0.35 eV. With spin–orbit shifts added, HSE06's one-electron levels missed 21 measured depths by 0.30 eV on average (14% of the gap, against a mark of 10%), mostly by being shallower, and ordered 87% of clearly different pairs rightly. Its charge transition levels missed 12 by 0.29 eV (15%), the screened hybrid's by 0.27 (14%), and both ordered only 55% rightly. HSE06 had the measured type of doping in 24 of 26 cases, and the site, shape or spin in 10 of 14, some of them measured on thicker crystals, and two hosts' ionisation energies missed by 3% on average. Before doubtful measurements were set aside those were 25 of 29, 10 of 15 and, for three hosts, 6%. No formation energy was checked against a measurement. In r²SCAN+rVV10, and mostly in Mo and W dichalcogenides, a cell about twice as large moved formation energies and levels by 0.02 eV on average (under 1% of the mean energy or gap), though a shallow carrier's can move by 0.2. In that functional VASP repeated 49 formation energies to 0.02 eV on average (0.7% of their mean size), and 99 levels to under 0.01 eV (0.3% of the gap). In 59 cases from across this kind, a search with three times the starts found an HSE06 state that was over 0.1 eV lower (4% of a typical gap) at 10 of 195 charges, by up to 0.85 eV, though at none in a Mo or W dichalcogenide.", "definitions": "A defect counts as named while its guests stay near their sites and no other atom leaves its own by most of a bond. Other defects of the same atoms, such as swaps, weren't searched in full. Charge transition levels are thermodynamic, between the lowest shapes and spins found at each charge, and include the weakly screened energy of charging a sheet in vacuum. Of the band gaps, only the screened hybrid's and G₀W₀'s have that energy too, so a level just beyond another method's edge (a negative depth) can be inside a free sheet's gap. The screened hybrid's depths can be a few tenths of an eV too large, as its gap is mostly wider than G₀W₀'s and lacks spin–orbit coupling. A substrate or a dielectric would narrow the gap, and make donors and acceptors shallower. A carrier spreads over the cell if its mean weight on the outer half of the atoms is over 60% of that on all. A charge that is only such a carrier isn't counted, and a method that doesn't hold a charge has no value for its levels. A defect that is positive at mid-gap acts as a donor, and one that is negative as an acceptor, while a neutral one may still be a deep trap. There two charges are given where a level lies within 0.1 eV, and a neutral defect's spread carrier counts as given up. The screening length is 2π times the in-plane polarisability. One-electron levels are Kohn–Sham eigenvalues above that method's valence band, aligned by the far atoms with no charge correction. They're among the ten bands on either side of the last filled one, less those that spread over the cell. Without spin or spin–orbit coupling each holds two electrons. HSE06's solid reservoirs have r²SCAN+rVV10's cells, which are scaled to its own minimum unless they hold layers, chains or molecules. In a limit that is rich in one of the host's elements, the monolayer sets the other's, and no further compound is considered. A method in which the monolayer is unstable against its elements has no such limits. Heights count from the bent sheet, and nearest atoms are in Å from the defect's middle, with z along the normal. Moments are Hirshfeld's. A small v is a vacancy.", "notes": ["At the charge +2, r²SCAN+rVV10 didn't hold a further hole at the defect.", "In r²SCAN+rVV10 the level to the charge -2 lies well inside the conduction band, and isn't listed."], "host_values": {"lattice_constants_Å": {"HSE06": [3.543, 4.653], "r²SCAN+rVV10": [3.533, 4.606], "rev-vdW-DF2": [3.67, 4.376]}, "bonds_in_HSE06_Å": {"Ge–S": [2.4, 2.41]}, "band_gap_eV": {"HSE06": 2.46, "screened hybrid": 3.46, "r²SCAN+rVV10": 1.98, "rev-vdW-DF2": 1.65, "r²SCAN+rVV10 with spin–orbit coupling": 1.96, "G₀W₀ from r²SCAN, on HSE06's structure": 3.44}, "valence_band_from_the_vacuum_eV": {"HSE06": -5.59, "screened hybrid": -6.14, "r²SCAN+rVV10": -5.34, "rev-vdW-DF2": -5.16, "r²SCAN+rVV10 with spin–orbit coupling": -5.34}, "static_screening_length_in_r²SCAN+rVV10_Å": 34.8, "carriers_trapped_by_the_perfect_sheet": {"about": "In the same cells and methods, the sheet with no defect was searched for a pair of holes or of electrons that traps itself, from joined atoms and broken bonds, and in HSE06 for a single carrier, from a few distortions. A positive depth means that they are lower trapped than in the band, and a negative one that the state is metastable. No barrier to trapping was calculated, and none of this was checked against a measurement.", "states": [{"carriers": "an electron", "structure_in_HSE06": "No bond is made or broken. The sheet bends by 0.1 Å across the cell. The largest moment is 0.28 μB, on Ge.", "transition": "(0/-1)", "below_the_conduction_band_eV": {"HSE06": -0.33, "screened hybrid": 0.19}}, {"carriers": "two electrons", "structure_in_HSE06": "One S lies 0.87 Å outwards and 0.64 Å sideways from a site of S, with 2 Ge at 2.31 Å. From it, that site's other neighbours are 1 Ge at 3.06 Å. Of the host's atoms, these have drawn apart: Ge–S from 2.41 to 3.12 Å and Ge–S from 2.41 to 3.13 Å. The sheet bends by 0.4 Å across the cell.", "transition": "(0/-2)", "below_the_conduction_band_eV": {"HSE06": -0.29, "screened hybrid": 0.2, "r²SCAN+rVV10": -0.5}}, {"carriers": "a hole", "structure_in_HSE06": "No bond is made or broken. The sheet bends by 0.2 Å across the cell. The largest moment is 0.40 μB, on Ge.", "transition": "(+1/0)", "above_the_valence_band_eV": {"HSE06": -0.45, "screened hybrid": 0.01}}, {"carriers": "two holes", "structure_in_HSE06": "One S lies 0.40 Å outwards and 1.13 Å sideways from a site of S, with 3 Ge at 2.27, 2.50 and 2.58 Å. From it, that site's other neighbours are 1 Ge at 4.03 Å. The sheet bends by 0.5 Å across the cell.", "transition": "(+2/0)", "above_the_valence_band_eV": {"HSE06": -0.61, "screened hybrid": -0.24, "r²SCAN+rVV10": -0.97}}]}, "formation_energy_eV_per_formula_unit": {"HSE06": -0.44, "r²SCAN+rVV10": -0.32, "rev-vdW-DF2": -0.46}}, "formation_energy_when_neutral_eV": {"caution": "Some of these results are doubtful; see the notes after them.", "from fcc Cu": {"HSE06": 1.32, "r²SCAN+rVV10": 1.56, "rev-vdW-DF2": 1.56}, "notes_on_the_results": {"caution": ["In HSE06 the neutral adatom has moved one of the sheet's atoms 1.5 Å off its site, so this isn't a plain adatom's value."]}}, "energy_released_as_the_free_neutral_atom_joins_the_sheet_eV": {"HSE06": 1.75, "r²SCAN+rVV10": 2.58, "rev-vdW-DF2": 2.04}, "charge_with_the_Fermi_level_at_mid_gap": {"HSE06": "+1 or -1", "screened hybrid": "+1 or 0 or -1", "r²SCAN+rVV10": "0 or -1", "rev-vdW-DF2": "0 or -1"}, "charges_stable_within_the_gap": {"HSE06": [1, 0, -1], "screened hybrid": [1, 0, -1]}, "charge_transition_levels": [{"transition": "(+1/0)", "caution": "Some of these results are doubtful; see the notes after them.", "from_the_vacuum_eV": {"HSE06": -4.29, "screened hybrid": -4.44, "r²SCAN+rVV10": -4.53, "rev-vdW-DF2": -4.5, "r²SCAN+rVV10 with spin–orbit coupling": -4.53}, "above_the_valence_band_eV": {"HSE06": 1.3, "screened hybrid": 1.71, "r²SCAN+rVV10": 0.8, "rev-vdW-DF2": 0.65, "r²SCAN+rVV10 with spin–orbit coupling": 0.8}, "below_the_conduction_band_eV": {"HSE06": 1.16, "screened hybrid": 1.75, "r²SCAN+rVV10": 1.18, "rev-vdW-DF2": 1.0, "r²SCAN+rVV10 with spin–orbit coupling": 1.15}, "notes_on_the_results": {"caution": ["In HSE06 the neutral adatom has moved one of the sheet's atoms 1.5 Å off its site, so this level may join two forms."]}}, {"transition": "(0/-1)", "caution": "Some of these results are doubtful; see the notes after them.", "from_the_vacuum_eV": {"HSE06": -4.27, "screened hybrid": -4.35, "r²SCAN+rVV10": -4.31, "rev-vdW-DF2": -4.42, "r²SCAN+rVV10 with spin–orbit coupling": -4.31}, "above_the_valence_band_eV": {"HSE06": 1.32, "screened hybrid": 1.8, "r²SCAN+rVV10": 1.03, "rev-vdW-DF2": 0.73, "r²SCAN+rVV10 with spin–orbit coupling": 1.02}, "below_the_conduction_band_eV": {"HSE06": 1.13, "screened hybrid": 1.66, "r²SCAN+rVV10": 0.96, "rev-vdW-DF2": 0.92, "r²SCAN+rVV10 with spin–orbit coupling": 0.93}, "notes_on_the_results": {"caution": ["In HSE06 the neutral adatom has moved one of the sheet's atoms 1.5 Å off its site, so this isn't a plain adatom's value."]}}], "agreement_of_the_methods": "HSE06, r²SCAN+rVV10 and rev-vdW-DF2 agree on the sign of the formation energy from the elements, and span 0.24 eV, or 15% of the largest. HSE06, screened hybrid, r²SCAN+rVV10 and rev-vdW-DF2 agree on its charge at mid-gap, though a level lies close to there. From the vacuum, the 4 functionals' (+1/0) levels span 0.24 eV, or 10% of HSE06's gap. From the vacuum, the 4 functionals' (0/-1) levels span 0.15 eV, or 6% of HSE06's gap.", "states": [{"charge": 1, "method": "HSE06", "net_spin_μB": 0, "structure": "One Cu lies 0.87 Å beyond the sheet's outer plane of atoms, in a hollow, with 1 S at 2.21 Å and 2 Ge at 2.42 Å.", "Bader_charges_e": ["Cu +0.33"], "one_electron_levels_in_the_gap_eV": {"HSE06": ["2.24: empty, 54% on Ge, 36% on S, 10% on Cu", "2.40: empty, 61% on Ge, 32% on S, 7% on Cu"], "r²SCAN+rVV10 with spin–orbit coupling": ["1.70 (×2): empty", "1.85 (×2): empty"]}, "charge_correction_eV": 0.69, "nearest_atoms": ["Cu 0.00 0.00 -2.11", "S 0.00 1.88 -0.94", "Ge 1.64 -1.49 -1.13", "Ge -1.64 -1.49 -1.13", "S 0.00 -3.13 -0.74", "Ge 0.00 1.00 1.36", "S 1.76 -0.61 1.05", "S -1.76 -0.61 1.05"], "next_states_found": [{"higher_by_eV": {"HSE06": 0.02}, "net_spin_μB": 0, "structure": "One Cu lies 0.69 Å beyond the sheet's outer plane of atoms, in a hollow, with 1 Ge at 2.31 Å and 2 S at 2.31 Å."}]}, {"charge": 0, "method": "HSE06", "net_spin_μB": 1, "structure": "One S lies 1.24 Å outwards and 0.77 Å sideways from a site of S, with 1 Cu at 2.19 Å and 2 Ge at 2.38 Å. From it, that site's other neighbours are 1 Ge at 3.76 Å. One Cu lies 0.54 Å outwards and 1.24 Å sideways from a site of S, with 1 S at 2.19 Å and 3 Ge at 2.50 Å. The sheet bends by 0.5 Å across the cell.", "largest_moments_μB": ["Ge 0.38", "Cu 0.11", "S 0.09", "S 0.09", "Ge 0.08", "Ge 0.08"], "Bader_charges_e": ["S -0.89", "Cu +0.19"], "one_electron_levels_in_the_gap_eV": {"HSE06": ["0.50: up, filled, 52% on Ge, 34% on S, 14% on Cu", "1.52: down, empty, 54% on Ge, 33% on S, 13% on Cu"], "r²SCAN+rVV10 with spin–orbit coupling": ["0.40: filled", "0.98: empty"]}, "nearest_atoms": ["S 0.00 0.92 -2.36", "Cu 0.00 -1.08 -1.47", "Ge 0.00 -0.76 1.00", "Ge 2.05 1.95 -1.70", "Ge -2.05 1.95 -1.70", "Ge 1.63 -2.87 -0.82", "Ge -1.63 -2.87 -0.83", "S -1.73 2.48 0.63", "S 1.72 2.48 0.63", "S 3.46 0.00 -1.04", "S -3.46 0.00 -1.04", "S 0.00 -4.57 -0.62", "S 1.82 -2.25 1.44", "S -1.83 -2.25 1.43"], "next_states_found": [{"higher_by_eV": {"HSE06": 0.28}, "net_spin_μB": 1, "structure": "One Cu lies 0.88 Å beyond the sheet's outer plane of atoms, in a hollow, with 1 S at 2.22 Å and 2 Ge at 2.45 Å. The sheet bends by 0.2 Å across the cell."}]}, {"charge": -1, "method": "HSE06", "net_spin_μB": 0, "structure": "One S lies 1.30 Å outwards and 0.93 Å sideways from a site of S, with 1 Cu at 2.19 Å and 2 Ge at 2.39 Å. From it, that site's other neighbours are 1 Ge at 3.98 Å. One Cu lies 0.39 Å outwards and 0.97 Å sideways from a site of S, with 1 S at 2.19 Å and 3 Ge at 2.42 and 2.51 (×2) Å. The sheet bends by 0.4 Å across the cell.", "Bader_charges_e": ["S -0.91", "Cu +0.06"], "one_electron_levels_in_the_gap_eV": {"HSE06": ["0.42: filled, 49% on Ge, 41% on S, 10% on Cu"], "r²SCAN+rVV10 with spin–orbit coupling": ["0.36 (×2): filled"]}, "charge_correction_eV": 0.66, "nearest_atoms": ["S 0.00 0.95 -2.53", "Cu 0.00 -0.95 -1.45", "Ge 0.00 -0.92 0.97", "Ge -2.08 1.87 -1.81", "Ge 2.08 1.87 -1.80", "Ge 1.59 -2.85 -1.00", "Ge -1.59 -2.85 -1.01", "S -1.73 2.38 0.52", "S 1.73 2.38 0.52", "S -3.47 -0.09 -1.14", "S 3.47 -0.09 -1.14", "S 1.84 -2.41 1.28", "S -1.84 -2.40 1.28", "S 0.00 -4.60 -0.82"]}], "lowest_neutral_shapes_of_the_search": [{"method": "r²SCAN+rVV10, roughly, in the small cell", "above_the_lowest_eV": 0.0, "net_spin_μB": 1, "structure": "One S lies 1.22 Å outwards and 0.78 Å sideways from a site of S, with 1 Cu at 2.17 Å and 2 Ge at 2.38 Å. From it, that site's other neighbours are 1 Ge at 3.74 Å. One Cu lies 0.46 Å outwards and 1.19 Å sideways from a site of S, with 1 S at 2.17 Å and 3 Ge at 2.45 (×2) and 2.48 Å. The sheet bends by 0.3 Å across the cell."}, {"method": "r²SCAN+rVV10, roughly, in the small cell", "above_the_lowest_eV": 0.36, "net_spin_μB": 1, "structure": "One Ge lies 0.14 Å outwards and 1.05 Å sideways from a site of Ge, with 1 S at 2.35 Å, 1 Cu at 2.46 Å and 1 Ge at 2.75 Å. From it, that site's other neighbours are 2 S at 3.03 and 3.85 Å. One Cu lies 0.19 Å beyond the sheet's outer plane of atoms, bridging two atoms, with 2 S at 2.12 Å and 1 Ge at 2.46 Å. The sheet bends by 0.1 Å across the cell."}, {"method": "r²SCAN+rVV10, roughly, in the small cell", "above_the_lowest_eV": 0.37, "net_spin_μB": 1, "structure": "One Cu lies 0.85 Å beyond the sheet's outer plane of atoms, in a hollow, with 1 S at 2.18 Å and 2 Ge at 2.40 Å."}, {"method": "r²SCAN+rVV10, roughly, in the small cell", "above_the_lowest_eV": 0.55, "net_spin_μB": 1, "structure": "One Cu lies 0.88 Å beyond the sheet's outer plane of atoms, in a hollow, with 2 Ge at 2.32 and 2.55 Å and 2 S at 2.33 Å."}], "run_times": ["r²SCAN+rVV10 single point in our DFT code (48 atoms): 17 s on 4 vCPUs (AMD EPYC).", "r²SCAN+rVV10 rough relaxations of the search, up to eight in turn, in our DFT code, 17 runs (49 atoms): 108 to 6,684 s each on 4 vCPUs (AMD EPYC 9755).", "relaxations with a learned potential, and not DFT (49 atoms): 3 s on one shared H100.", "r²SCAN+rVV10 single point in our DFT code, 5 runs (100 to 101 atoms): 32 to 157 s each on 16 vCPUs (AMD EPYC, AMD EPYC 9755, Intel Xeon).", "r²SCAN+rVV10 relaxation in our DFT code, 11 runs (101 atoms): 80 to 513 s each on 16 vCPUs (AMD EPYC 9755, Intel Xeon 6975P-C).", "HSE06 single point in our DFT code (100 atoms): 12 s on one H200.", "HSE06 relaxation in our DFT code, 8 runs (101 atoms): 12 to 23 s each on one H100.", "HSE06 search for a lower electronic state in our DFT code, 4 runs (101 atoms): 29 to 34 s each on one H100.", "r²SCAN+rVV10 search for a lower electronic state in our DFT code, 4 runs (101 atoms): 258 to 318 s each on 16 vCPUs (AMD EPYC 9755).", "screened hybrid single point in our DFT code (100 atoms): 23 s on one H200.", "screened hybrid single point with a search for a lower electronic state in our DFT code, 3 runs (101 atoms): 35 to 90 s each on one H100.", "rev-vdW-DF2 single point in our DFT code (100 atoms): 49 s on 16 vCPUs (Intel Xeon).", "rev-vdW-DF2 relaxation with a search for a lower electronic state in our DFT code, 3 runs (101 atoms): 121 to 291 s each on 16 vCPUs (AMD EPYC 9755).", "r²SCAN+rVV10 spin–orbit single point in our DFT code (100 atoms): 9 s on one H200.", "r²SCAN+rVV10 spin–orbit single point with a search for a lower electronic state in our DFT code, 3 runs (101 atoms): 15 to 24 s each on one H100."]}